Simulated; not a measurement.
{"material": "LaPd₃ on BAs(001)", "family": "metallic compounds on III–V and II–VI semiconductors", "design": {"semiconductor": "BAs", "face": "(001)", "contact": "LaPd3"}, "name": "LaPd₃ on BAs(001)", "semiconductor": "BAs", "semiconductor_face": "(001)", "contact": "LaPd3", "contact_structure": "relaxed from COD 1523422", "contact_space_group": "Pm-3m", "spin": "none, so any magnetic order is left out", "terminating_element": null, "segregated_element": null, "method": "Periodic cells of alternating semiconductor and contact, each with two interfaces and its own orientation of the contact, which takes the strain. The learned potential PET-MAD chose each cell's endings and arrangement. Our DFT code then relaxed all but the semiconductor's middle in r²SCAN (PAW, 480 eV). A barrier joins r²SCAN's Fermi level to the bulk's HSE06 band edges through the electrostatic potential in that middle, with spin–orbit coupling in the valence edge. It and the interface energy are means of the cell's two interfaces. The interface energy is against the bulk semiconductor and the strained contact, whose strain energy is the learned potential's, at the chemical potentials given, and against the pure element for any added atoms. A relaxation has settled once its forces are under 0.12 eV/Å and the next step promises under 0.03 eV, or once they are under 0.35 eV/Å and two steps have gained under 0.03 eV.", "check_against_measurements": {"summary": "This method failed its comparison with measurements on such contacts. Against 47 published barriers of cleanly laid contacts on III–V crystals, nearly all pure metals and two on an antimony-covered face, it was 0.30 eV off (root mean square), and 0.19 eV too low on average. The difference between two contacts on one crystal was 0.22 eV off, which is worse than the 0.17 eV of predicting none, though the difference between two semiconductors under one metal did beat that. These compounds, the ordered alloys and interface energies are unchecked. So these values are this method's, and aren't known to be a real contact's.", "properties": {}}, "notes": ["with one cell, the barrier is that of the arrangement found, and another search could give a different one", "arsenic's chemical potential is against its layers as r²SCAN relaxed them, which lie much further apart than in grey arsenic", "every interface is clean and at 0 K; the search lets the outer 3 to 4 Å of each crystal mix, which for a reactive metal can take up most or all of the contact, as that may be only 11 Å thick", "the search is short and can miss the lowest arrangement, and the barriers have no image lowering or band bending", "the k-mesh is shifted to leave out the zone's centre, so states at a band's very edge aren't sampled; a negative barrier means that the Fermi level lies in the band, and its size is rough", "VASP supplied the band edges' small steps from the k-mesh to the true extrema, and the spin–orbit shift"], "caution": "Some of these results are doubtful; see the notes after them.", "electron_barrier_eV": 1.46, "hole_barrier_eV": 0.3, "hse06_band_gap_eV": 1.76, "interface_energy_J_per_m2": 0.03, "values_are": "means over the cells", "cells_without_a_result": 0, "barrier_standard_error_eV": 0.14, "barrier_standard_error_is": "from the 0.14 eV by which such a contact's cells usually scatter", "chemical_potentials_against_the_elements_eV": {"B": -0.1, "As": -0.1, "La": -1.66, "Pd": -0.55}, "cells": [{"contact_face": "(110)", "contact_strains_percent": [-1.3, -7.0], "area_angstrom2": 68.7, "formula": "As56B48La15Pd38", "electron_barrier_eV": 1.46, "hole_barrier_eV": 0.3, "interface_energy_J_per_m2": 0.03, "rough_electron_barriers_at_the_semiconductors_upper_and_lower_faces_from_the_field_in_its_middle_eV": [1.37, 1.55], "k_mesh": [4, 4, 1], "largest_force_eV_per_angstrom": 0.078, "relaxation_settled": true, "thickest_mixed_layer_angstrom": 1.3, "contact_atoms": 53, "contact_atoms_over_3.6_angstrom_from_the_semiconductors": 36, "structure_from_the_learned_potential": {"lattice_angstrom": [[6.769, 0.0, 0.0], [0.0, 10.154, 0.0], [-0.252, -3.905, 36.889]], "species": ["Pd", "La", "Pd", "Pd", "La", "La", "Pd", "Pd", "Pd", "Pd", "Pd", "Pd", "La", "Pd", "La", "La", "As", "Pd", "Pd", "As", "As", "As", "As", "As", "As", "B", "B", "B", "B", "B", "B", "As", "As", "As", "As", "As", "As", "B", "B", "B", "B", "B", "B", "As", "As", "As", "As", "As", "As", "B", "B", "B", "B", "B", "B", "As", "As", "As", "As", "As", "As", "B", "B", "B", "B", "B", "B", "As", "As", "As", "As", "As", "As", "B", "B", "B", "B", "B", "B", "As", "As", "As", "As", "As", "As", "B", "B", "B", "B", "B", "B", "As", "As", "As", "As", "As", "As", "B", "B", "B", "B", "B", "B", "As", "As", "As", "As", "As", "As", "B", "B", "B", "B", "B", "B", "As", "As", "As", "As", "As", "As", "La", "Pd", "Pd", "La", "La", "As", "Pd", "Pd", "Pd", "Pd", "Pd", "Pd", "La", "La", "La", "Pd", "Pd", "Pd", "Pd", "Pd", "Pd", "Pd", "Pd", "Pd", "La", "La", "La", "Pd", "Pd", "Pd", "Pd", "Pd", "Pd", "Pd", "Pd", "Pd"], "cartesian_positions_angstrom": [[3.08, 0.066, -14.731], [0.804, 8.524, -14.761], [0.775, 3.532, -14.577], [5.334, 6.776, -14.601], [5.331, 1.769, -14.598], [3.053, 5.179, -14.491], [3.042, 2.553, -13.247], [5.285, 9.246, -13.256], [0.88, 0.937, -13.167], [3.012, 7.792, -13.163], [5.341, 4.303, -13.002], [0.77, 6.071, -12.951], [3.126, 0.109, -11.469], [0.643, 8.578, -11.426], [0.905, 3.593, -11.343], [5.198, 6.684, -11.336], [6.191, 0.571, -11.184], [3.704, 3.543, -10.81], [2.526, 6.617, -10.704], [3.379, 8.431, -9.029], [3.394, 1.793, -9.012], [6.761, 1.941, -8.99], [0.077, 8.025, -8.964], [3.357, 5.06, -8.95], [6.765, 5.406, -8.919], [5.082, 8.39, -7.828], [1.689, 1.705, -7.818], [5.082, 1.733, -7.816], [1.736, 8.395, -7.769], [5.07, 5.138, -7.742], [1.68, 5.082, -7.728], [5.091, 10.148, -6.664], [1.689, 10.142, -6.636], [5.08, 3.402, -6.584], [1.659, 3.376, -6.57], [5.062, 6.786, -6.525], [1.734, 6.762, -6.514], [3.393, -0.008, -5.436], [3.376, 3.388, -5.394], [3.395, 6.776, -5.327], [0.0, -0.001, -5.421], [-0.014, 3.389, -5.37], [0.008, 6.771, -5.365], [3.388, 1.684, -4.208], [3.387, 5.07, -4.177], [3.387, 8.479, -4.183], [-0.005, 1.685, -4.197], [-0.0, 5.079, -4.178], [0.001, 8.473, -4.192], [5.077, 8.461, -2.992], [5.077, 1.692, -2.992], [5.077, 5.077, -2.992], [1.692, 8.461, -2.992], [1.692, 1.692, -2.992], [1.692, 5.077, -2.992], [5.077, 0.0, -1.795], [5.077, 3.384, -1.795], [5.077, 6.769, -1.795], [1.692, 0.0, -1.795], [1.692, 3.384, -1.795], [1.692, 6.769, -1.795], [0.0, 6.769, -0.598], [0.0, 0.0, -0.598], [0.0, 3.384, -0.598], [3.384, 6.769, -0.598], [3.384, 0.0, -0.598], [3.384, 3.384, -0.598], [0.0, 8.461, 0.598], [0.0, 1.692, 0.598], [0.0, 5.077, 0.598], [3.384, 8.461, 0.598], [3.384, 1.692, 0.598], [3.384, 5.077, 0.598], [1.692, 5.077, 1.795], [1.692, 8.461, 1.795], [1.692, 1.692, 1.795], [5.077, 5.077, 1.795], [5.077, 8.461, 1.795], [5.077, 1.692, 1.795], [1.692, 6.769, 2.992], [1.692, 0.0, 2.992], [1.692, 3.384, 2.992], [5.077, 6.769, 2.992], [5.077, 0.0, 2.992], [5.077, 3.384, 2.992], [3.377, 3.384, 4.19], [3.371, 6.771, 4.183], [3.372, -0.004, 4.186], [0.006, 3.383, 4.19], [0.012, 6.769, 4.184], [0.013, -0.004, 4.187], [3.365, 5.086, 5.379], [3.367, 8.458, 5.387], [3.371, 1.684, 5.383], [0.013, 5.083, 5.385], [0.02, 8.456, 5.386], [0.016, 1.685, 5.384], [5.079, 8.452, 6.529], [5.068, 5.1, 6.532], [5.078, 1.666, 6.539], [1.694, 1.695, 6.62], [1.692, 5.076, 6.623], [1.693, 8.457, 6.642], [5.075, 3.389, 7.65], [5.073, 10.108, 7.718], [5.076, 6.797, 7.725], [1.7, 3.388, 7.849], [1.681, 0.018, 7.844], [1.698, 6.75, 7.86], [6.681, 3.406, 8.918], [3.481, 3.393, 8.951], [3.43, 10.127, 8.968], [6.708, 6.765, 8.998], [6.706, 10.132, 9.0], [3.449, 6.781, 9.015], [3.781, 1.683, 10.108], [6.325, 1.745, 10.094], [6.434, 5.058, 10.159], [3.839, 5.049, 10.154], [3.378, 8.489, 10.249], [6.662, 8.421, 10.248], [2.031, 6.424, 12.226], [4.974, 8.695, 12.086], [3.549, 1.263, 12.526], [0.911, 0.21, 12.324], [5.245, 3.602, 12.737], [2.147, 3.421, 13.336], [4.946, 6.274, 13.442], [2.91, 9.001, 13.849], [0.277, 7.892, 13.824], [5.287, 0.244, 14.364], [0.409, 2.1, 14.558], [3.486, 4.799, 15.159], [0.609, 4.823, 15.814], [2.898, 1.302, 15.766], [4.942, 7.919, 15.924], [0.692, 9.662, 15.928], [2.143, 7.184, 15.661], [5.142, 2.895, 16.097], [5.048, 5.414, 17.492], [0.414, 7.175, 17.736], [0.628, 2.064, 17.498], [2.8, 3.707, 17.623], [2.824, 8.967, 17.68], [5.112, 0.351, 17.441], [2.798, 6.322, 19.015], [5.103, 2.87, 19.129], [0.528, 9.748, 19.133], [5.009, 8.056, 19.171], [0.555, 4.592, 19.04], [2.841, 1.236, 19.138], [2.839, 3.759, 20.66], [5.071, 5.492, 20.59], [5.043, 0.401, 20.756], [0.587, 2.066, 20.708], [0.55, 7.197, 20.692], [2.786, 8.892, 20.711]]}, "structure_relaxed_in_r2scan": {"lattice_angstrom": [[6.769, 0.0, 0.0], [0.0, 10.154, 0.0], [-0.269, -3.889, 37.012]], "species": ["Pd", "La", "Pd", "Pd", "La", "La", "Pd", "Pd", "Pd", "Pd", "Pd", "Pd", "La", "Pd", "La", "La", "As", "Pd", "Pd", "As", "As", "As", "As", "As", "As", "B", "B", "B", "B", "B", "B", "As", "As", "As", "As", "As", "As", "B", "B", "B", "B", "B", "B", "As", "As", "As", "As", "As", "As", "B", "B", "B", "B", "B", "B", "As", "As", "As", "As", "As", "As", "B", "B", "B", "B", "B", "B", "As", "As", "As", "As", "As", "As", "B", "B", "B", "B", "B", "B", "As", "As", "As", "As", "As", "As", "B", "B", "B", "B", "B", "B", "As", "As", "As", "As", "As", "As", "B", "B", "B", "B", "B", "B", "As", "As", "As", "As", "As", "As", "B", "B", "B", "B", "B", "B", "As", "As", "As", "As", "As", "As", "La", "Pd", "Pd", "La", "La", "As", "Pd", "Pd", "Pd", "Pd", "Pd", "Pd", "La", "La", "La", "Pd", "Pd", "Pd", "Pd", "Pd", "Pd", "Pd", "Pd", "Pd", "La", "La", "La", "Pd", "Pd", "Pd", "Pd", "Pd", "Pd", "Pd", "Pd", "Pd"], "cartesian_positions_angstrom": [[3.102, 0.05, -14.754], [0.837, 8.492, -14.805], [0.799, 3.506, -14.628], [5.358, 6.75, -14.66], [5.363, 1.747, -14.622], [3.078, 5.157, -14.558], [3.078, 2.568, -13.274], [5.337, 9.22, -13.295], [0.9, 0.941, -13.182], [3.044, 7.758, -13.191], [5.375, 4.272, -13.029], [0.803, 6.064, -12.988], [3.21, 0.13, -11.51], [0.688, 8.57, -11.472], [0.962, 3.62, -11.36], [5.227, 6.628, -11.378], [6.255, 0.537, -11.202], [3.717, 3.519, -10.803], [2.56, 6.672, -10.709], [3.359, 8.457, -9.026], [3.392, 1.744, -9.014], [6.757, 1.933, -9.0], [0.058, 8.066, -8.976], [3.347, 5.092, -8.961], [6.754, 5.367, -8.915], [5.073, 8.406, -7.841], [1.694, 1.7, -7.828], [5.074, 1.721, -7.825], [1.72, 8.409, -7.776], [5.053, 5.134, -7.756], [1.683, 5.096, -7.738], [5.083, 10.147, -6.653], [1.683, 10.148, -6.626], [5.076, 3.404, -6.596], [1.659, 3.382, -6.582], [5.06, 6.788, -6.54], [1.726, 6.769, -6.523], [3.387, -0.01, -5.427], [3.376, 3.387, -5.399], [3.392, 6.778, -5.333], [-0.005, 0.0, -5.416], [-0.015, 3.391, -5.377], [0.004, 6.773, -5.368], [3.386, 1.686, -4.208], [3.386, 5.07, -4.181], [3.386, 8.478, -4.181], [-0.007, 1.689, -4.198], [-0.002, 5.079, -4.182], [-0.001, 8.472, -4.193], [5.077, 8.461, -2.992], [5.077, 1.692, -2.992], [5.077, 5.077, -2.992], [1.692, 8.461, -2.992], [1.692, 1.692, -2.992], [1.692, 5.077, -2.992], [5.077, 0.0, -1.795], [5.077, 3.384, -1.795], [5.077, 6.769, -1.795], [1.692, 0.0, -1.795], [1.692, 3.384, -1.795], [1.692, 6.769, -1.795], [0.0, 6.769, -0.598], [0.0, 0.0, -0.598], [0.0, 3.384, -0.598], [3.384, 6.769, -0.598], [3.384, 0.0, -0.598], [3.384, 3.384, -0.598], [0.0, 8.461, 0.598], [0.0, 1.692, 0.598], [0.0, 5.077, 0.598], [3.384, 8.461, 0.598], [3.384, 1.692, 0.598], [3.384, 5.077, 0.598], [1.692, 5.077, 1.795], [1.692, 8.461, 1.795], [1.692, 1.692, 1.795], [5.077, 5.077, 1.795], [5.077, 8.461, 1.795], [5.077, 1.692, 1.795], [1.692, 6.769, 2.992], [1.692, 0.0, 2.992], [1.692, 3.384, 2.992], [5.077, 6.769, 2.992], [5.077, 0.0, 2.992], [5.077, 3.384, 2.992], [3.377, 3.384, 4.19], [3.371, 6.772, 4.184], [3.372, -0.001, 4.186], [0.007, 3.385, 4.19], [0.013, 6.769, 4.185], [0.014, -0.002, 4.188], [3.366, 5.086, 5.377], [3.365, 8.462, 5.383], [3.371, 1.686, 5.383], [0.014, 5.083, 5.382], [0.021, 8.458, 5.382], [0.016, 1.688, 5.382], [5.079, 8.456, 6.522], [5.071, 5.1, 6.527], [5.078, 1.67, 6.537], [1.694, 1.7, 6.618], [1.693, 5.077, 6.619], [1.692, 8.46, 6.638], [5.079, 3.392, 7.656], [5.077, 10.114, 7.719], [5.074, 6.796, 7.717], [1.702, 3.392, 7.843], [1.683, 0.019, 7.839], [1.695, 6.752, 7.854], [6.686, 3.409, 8.925], [3.487, 3.386, 8.958], [3.436, 10.129, 8.972], [6.693, 6.775, 9.0], [6.705, 10.138, 9.004], [3.459, 6.783, 9.01], [3.787, 1.684, 10.122], [6.347, 1.753, 10.113], [6.427, 5.063, 10.169], [3.825, 5.051, 10.163], [3.4, 8.484, 10.238], [6.668, 8.434, 10.254], [1.955, 6.412, 12.253], [4.982, 8.777, 12.086], [3.587, 1.228, 12.533], [0.946, 0.245, 12.381], [5.171, 3.605, 12.866], [2.06, 3.48, 13.366], [4.86, 6.332, 13.405], [2.908, 9.021, 13.895], [0.25, 7.887, 13.821], [5.295, 0.239, 14.41], [0.429, 2.102, 14.623], [3.511, 4.807, 15.213], [0.658, 4.821, 15.911], [2.907, 1.288, 15.822], [4.929, 7.895, 15.969], [0.682, 9.654, 15.961], [2.091, 7.22, 15.695], [5.16, 2.898, 16.153], [5.061, 5.389, 17.559], [0.414, 7.156, 17.815], [0.634, 2.046, 17.537], [2.815, 3.702, 17.681], [2.811, 8.939, 17.729], [5.126, 0.334, 17.467], [2.827, 6.31, 19.101], [5.116, 2.852, 19.18], [0.535, 9.735, 19.211], [5.009, 8.062, 19.231], [0.569, 4.587, 19.114], [2.857, 1.213, 19.186], [2.856, 3.745, 20.715], [5.079, 5.478, 20.682], [5.051, 0.391, 20.815], [0.593, 2.057, 20.754], [0.55, 7.182, 20.771], [2.794, 8.867, 20.799]]}}], "notes_on_the_results": {"notes": ["in cell 1 the two interfaces together are rich in the semiconductor's anions, as the search could choose among a face's endings and add atoms; a real contact with fewer to draw on could have another barrier", "the chemical potentials given are in the middle of the range that the two crystals allow; the search could add or remove atoms at those, as if from a reservoir, and the interface energy includes what that gained; had the two crystals been their only source, with pure elements left over, the same cells would give about 0.6 J/m², or less if those elements reacted in turn", "at hole barriers under 0.23 eV the Fermi level is inside r²SCAN's own valence band, whose holes may hold the barrier up"]}, "run_times": ["structure search with the learned potential PET-MAD (157 atoms): 1,233 s on 16 vCPUs (AMD EPYC).", "r²SCAN relaxation in our DFT code (157 atoms): 176 s on 16 vCPUs (AMD EPYC).", "r²SCAN single point in our DFT code (157 atoms): 4,182 s on 16 vCPUs (Intel Xeon)."]}